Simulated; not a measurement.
{"formula": "Ba3MgTa2O9", "space_group": "P-3m1", "property": "an insulator's band gap by Slater's half-occupation idea, a semilocal stand-in for GW", "method": {"name": "the DFT-1/2 method, starting from the crystal as relaxed in r²SCAN", "program": "VASP 6.6.1; Quantum ESPRESSO 7.5 for the free atoms' tabulated potentials", "run_in": "PBEsol-1/2", "in_general": "Ferreira, Marques and Teles's method (2008) adds to PBEsol the change in an atom's potential on losing half an electron, cut off to give the widest gap. It is self-consistent, without spin–orbit coupling. Against Tran and Blaha's measured gaps (2017), ours average 0.3 eV too wide for 32 semiconductors (at worst 1.0), and too narrow for five wide-gap oxides (0.5), seven wide-gap halides (1.0), and copper(I) oxide and halides (0.9). Quantum ESPRESSO's atomic code gives that change in the potential, and VASP the levels. Our own scripts trim the change, add it to the PAW data, choose the shells and radii, and find the band edges.", "caveats": ["Its base functional and its rule for d shells were kept here partly because the alternatives overshot measured gaps further, and this crystal may have been among those compared."]}, "values": {"band_gap_in_PBEsol-1/2_in_eV": 5.27, "excess_of_the_least_direct_gap_over_the_band_gap_in_PBEsol-1/2_in_eV": 0.11}, "structure": {"cell": {"a": 5.781, "c": 7.102}, "sites": [["Ba", "1a", 0, 0, 0], ["Ba", "2d", "1/3", "2/3", 0.3363], ["Mg", "1b", 0, 0, 0.5], ["Ta", "2d", "1/3", "2/3", 0.823], ["O", "3e", 0.5, 0, 0], ["O", "6i", 0.1719, 0.8281, 0.6752]], "relaxed_in": "r²SCAN", "starting_structure": "a measured one from the Crystallography Open Database"}, "notes_on_the_results": {"notes": ["Band gap in PBEsol-1/2, by VASP, on the structure that r²SCAN gave: 5.27 eV, indirect, from A to Γ. The least direct gap is 5.38 eV, at Γ.", "In plain PBEsol, the valence top's projection on the atoms' orbitals is 99% O p. Half an electron was taken from O 2p.", "The radius was scanned on a coarser k-mesh, where plain PBEsol gives a gap of 3.36 eV. With O 2p's potential cut off at 1.24, 1.45 and 1.70 Å, the gap is 5.08, 5.27 and 4.95 eV, so 1.42 Å was taken, at the peak of a curve through those.", "With the correction, the projection is 99% O p at the valence top, and 82% Ta d and 11% O p at the conduction bottom.", "Band gap in r²SCAN itself, by our DFT code in the ground state: 3.89 eV, indirect, from A to Γ."]}, "run_times": {"this_calculation": ["VASP, PBEsol-1/2 ground state and band-edge search, with the coarser runs that choose the correction (15 atoms, 4×4×4 k-mesh): 7.0 min on 16 vCPUs (AMD EPYC)."]}}